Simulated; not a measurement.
{"material": "amorphous Sn₀.₈Ga₀.₂O₁.₉ on Si", "family": "amorphous insulators on silicon, germanium and other cubic channels", "design": {"channel": "Si", "host": "Sn", "guest": "Ga", "share": 0.2, "nitrogen": 0}, "what": "one cell of amorphous Sn₀.₈Ga₀.₂O₁.₉", "formula": "Ga8Sn32O76", "method": "Quenched from the melt with the learned potential PET-MAD, which also gave the vibrations, and relaxed with its cell in r²SCAN (our DFT code). The gap with vibrations is from one snapshot, so its difference from the gap at rest is noisy. A gap is at Γ. It passes over one filled level for every 20 anions, and up to as many empty ones that are spread over fewer than ten atoms. The optical permittivity is from r²SCAN in VASP.", "check_against_measurements": {"summary": "This method failed its check, against internal photoemission from one group on 12 channels and photoemission from seven groups on silicon. Between channels, a change in the insulator's conduction edge over the channel's valence edge was 0.68 eV off (root mean square), where 0.5 was allowed and predicting no change gives 0.70. A change of insulator was 0.69 eV off for electrons, against 0.64, and 0.87 for holes, against 0.92. Without silica, both were about twice as far off as predicting no change. Against internal photoemission, the conduction edges of insulators other than silica lay 0.5 eV too low on silicon, on average, and 0.5 eV too high on germanium. Barriers for holes were 0.7 eV too high on average, and Al₂O₃'s and HfO₂'s on silicon 0.9 to 2.3 eV too high. Nine of the alloy channels weren't compared, SiGe among them. The channel's gap, which the barrier for electrons subtracts, is unchecked, as are the density, the permittivity and the bonds.", "properties": {}}, "caveats": ["By our own rule, a cell is partly crystallised if its cations' strongest Bragg peak is over half a perfect crystal's. Glassy ones have 0.15 to 0.4 of it, and some lie between.", "The hybrid's gaps of these glasses can miss those of real films by about 2 eV either way. Silica's is 9.9 eV against a measured 8.9 (Afanas'ev and Stesmans, 2000)."], "quench_ps": 14.4, "partly_crystallised": false, "density_g_cm3": 5.905, "optical_permittivity_zz": 4.076, "gap_ev": {"r2scan": 1.338, "hse06": 2.378, "dielectric_dependent_pbe0": 3.066, "dielectric_dependent_pbe0_with_vibrations": 2.927}, "cations": {"Ga": {"anions_around": 4.875, "median_bond_angstrom": 1.898}, "Sn": {"anions_around": 5.75, "median_bond_angstrom": 2.067}}, "largest_force_left_ev_angstrom": 0.014, "structure_from_learned_potential": {"lattice_angstrom": [[11.628, 0.0, 0.0], [0.0, 11.628, 0.0], [0.0, 0.0, 11.628]], "sites_fractional": [["O", 0.5024, 0.5827, 0.6941], ["Sn", 0.4467, 0.3252, 0.8295], ["O", 0.4764, 0.1903, 0.4605], ["Sn", 0.191, 0.4475, 0.7087], ["Sn", 0.6826, 0.7091, 0.2866], ["O", 0.7156, 0.553, 0.6355], ["O", 0.1221, 0.4586, 0.2043], ["Sn", 0.2699, 0.111, 0.9853], ["Ga", 0.8373, 0.6497, 0.0365], ["O", 0.6865, 0.0978, 0.5052], ["O", 0.6192, 0.4145, 0.8161], ["O", 0.7275, 0.7363, 0.7649], ["O", 0.3915, 0.1701, 0.1079], ["O", 0.6722, 0.8752, 0.213], ["Sn", 0.2342, 0.7841, 0.6139], ["O", 0.533, 0.7858, 0.346], ["O", 0.798, 0.7634, 0.413], ["Sn", 0.0494, 0.9487, 0.101], ["O", 0.6297, 0.0686, 0.0488], ["O", 0.8477, 0.2346, 0.7909], ["O", 0.2125, 0.5456, 0.4366], ["Sn", 0.5724, 0.5612, 0.5356], ["O", 0.109, 0.8251, 0.7356], ["Sn", 0.4773, 0.5336, 0.0987], ["O", 0.3359, 0.7954, 0.4709], ["O", 0.5186, 0.0406, 0.2967], ["Sn", 0.5991, 0.763, 0.9998], ["Ga", 0.8567, 0.3313, 0.4104], ["O", 0.703, 0.6119, 0.9621], ["Sn", 0.311, 0.798, 0.0732], ["O", 0.765, 0.8182, 0.0162], ["Ga", 0.4944, 0.8344, 0.4902], ["Sn", 0.7687, 0.9812, 0.1173], ["O", 0.2489, 0.6171, 0.6685], ["O", 0.2565, 0.3423, 0.5985], ["Sn", 0.0066, 0.1842, 0.836], ["O", 0.3356, 0.877, 0.2335], ["O", 0.1736, 0.0613, 0.1186], ["O", 0.4741, 0.0573, 0.778], ["O", 0.4775, 0.8546, 0.0776], ["Sn", 0.0243, 0.9364, 0.6154], ["O", 0.1093, 0.5627, 0.8523], ["Sn", 0.9564, 0.8274, 0.3485], ["O", 0.7408, 0.2908, 0.0254], ["Sn", 0.5618, 0.2634, 0.0762], ["O", 0.0939, 0.7568, 0.5097], ["Sn", 0.8449, 0.8471, 0.8549], ["Sn", 0.0542, 0.5919, 0.4788], ["O", 0.5844, 0.6661, 0.1457], ["O", 0.1884, 0.9485, 0.5564], ["O", 0.8724, 0.8702, 0.6809], ["O", 0.3158, 0.2279, 0.8743], ["Sn", 0.0022, 0.4486, 0.92], ["Sn", 0.9608, 0.5162, 0.2355], ["O", 0.2677, 0.0789, 0.3716], ["O", 0.7884, 0.0034, 0.8893], ["O", 0.5339, 0.2548, 0.2515], ["O", 0.9417, 0.5258, 0.0601], ["O", 0.1007, 0.8974, 0.2848], ["Sn", 0.2415, 0.9163, 0.3776], ["O", 0.933, 0.4766, 0.4081], ["O", 0.8514, 0.462, 0.8258], ["O", 0.9116, 0.6388, 0.5914], ["O", 0.9971, 0.8954, 0.934], ["O", 0.907, 0.8879, 0.1896], ["O", 0.4888, 0.4323, 0.4687], ["O", 0.6808, 0.1183, 0.7117], ["O", 0.4752, 0.2726, 0.6653], ["O", 0.5003, 0.6389, 0.9125], ["Sn", 0.2587, 0.4585, 0.302], ["Sn", 0.8226, 0.1654, 0.6096], ["Sn", 0.872, 0.2346, 0.1209], ["O", 0.8121, 0.3435, 0.5831], ["O", 0.4214, 0.4785, 0.2543], ["O", 0.3194, 0.9466, 0.9454], ["O", 0.972, 0.0905, 0.6825], ["O", 0.9354, 0.9405, 0.4721], ["O", 0.2692, 0.7264, 0.9065], ["Ga", 0.415, 0.9172, 0.8198], ["Sn", 0.5352, 0.1128, 0.6117], ["Sn", 0.6261, 0.0528, 0.8711], ["Sn", 0.646, 0.1572, 0.3518], ["O", 0.4815, 0.9606, 0.57], ["O", 0.0785, 0.3426, 0.7992], ["O", 0.3381, 0.6318, 0.1063], ["O", 0.5788, 0.2236, 0.9005], ["O", 0.4583, 0.3887, 0.9993], ["O", 0.1367, 0.7962, 0.068], ["O", 0.6422, 0.5622, 0.3747], ["O", 0.9804, 0.2889, 0.9902], ["O", 0.9168, 0.0757, 0.0718], ["O", 0.611, 0.4295, 0.1537], ["O", 0.8993, 0.1883, 0.456], ["Sn", 0.7781, 0.7486, 0.5925], ["Ga", 0.5039, 0.8966, 0.2314], ["Ga", 0.7378, 0.3219, 0.867], ["Sn", 0.3831, 0.1622, 0.2874], ["O", 0.126, 0.0853, 0.8863], ["O", 0.0155, 0.6641, 0.3195], ["O", 0.6053, 0.7344, 0.5537], ["O", 0.8205, 0.6375, 0.1975], ["O", 0.3091, 0.3057, 0.3614], ["O", 0.9006, 0.3469, 0.2417], ["O", 0.0475, 0.4757, 0.6135], ["Sn", 0.0958, 0.746, 0.8959], ["Ga", 0.575, 0.4181, 0.3135], ["O", 0.3343, 0.4625, 0.8123], ["O", 0.6982, 0.3239, 0.375], ["Ga", 0.3874, 0.3153, 0.5205], ["Sn", 0.6461, 0.5831, 0.8017], ["Sn", 0.3674, 0.635, 0.7968], ["Sn", 0.878, 0.4795, 0.654], ["O", 0.7657, 0.1273, 0.2271], ["O", 0.9256, 0.6935, 0.9035], ["O", 0.3764, 0.8001, 0.72], ["O", 0.5675, 0.8795, 0.871]]}, "structure_after_r2scan": {"lattice_angstrom": [[11.683, 0.097, 0.073], [0.097, 11.649, -0.106], [0.073, -0.106, 11.516]], "sites_fractional": [["O", 0.5068, 0.5813, 0.6936], ["Sn", 0.445, 0.3248, 0.8315], ["O", 0.4786, 0.1913, 0.4601], ["Sn", 0.1918, 0.4514, 0.7111], ["Sn", 0.6823, 0.7119, 0.2859], ["O", 0.7175, 0.549, 0.6312], ["O", 0.1212, 0.4581, 0.2084], ["Sn", 0.2678, 0.1118, 0.985], ["Ga", 0.8376, 0.6478, 0.0367], ["O", 0.6869, 0.0999, 0.5016], ["O", 0.6205, 0.4127, 0.8148], ["O", 0.7302, 0.7324, 0.7666], ["O", 0.3855, 0.1722, 0.1081], ["O", 0.6718, 0.8787, 0.2101], ["Sn", 0.2361, 0.7827, 0.6141], ["O", 0.5339, 0.79, 0.3459], ["O", 0.7954, 0.7663, 0.4139], ["Sn", 0.0484, 0.9506, 0.1029], ["O", 0.6205, 0.0737, 0.0509], ["O", 0.8465, 0.2293, 0.7891], ["O", 0.21, 0.5512, 0.4373], ["Sn", 0.5758, 0.5628, 0.5343], ["O", 0.1117, 0.824, 0.7389], ["Sn", 0.4784, 0.535, 0.0999], ["O", 0.3353, 0.7945, 0.4694], ["O", 0.5162, 0.0441, 0.2928], ["Sn", 0.6007, 0.7605, 0.999], ["Ga", 0.8553, 0.329, 0.4087], ["O", 0.7061, 0.6065, 0.9619], ["Sn", 0.3115, 0.8, 0.0735], ["O", 0.7663, 0.8098, 0.0179], ["Ga", 0.491, 0.8331, 0.4931], ["Sn", 0.7664, 0.984, 0.1118], ["O", 0.2525, 0.6176, 0.6688], ["O", 0.2613, 0.3449, 0.6006], ["Sn", 0.0084, 0.185, 0.8317], ["O", 0.3351, 0.8793, 0.2349], ["O", 0.1716, 0.0613, 0.1189], ["O", 0.4744, 0.0554, 0.7779], ["O", 0.4774, 0.854, 0.0766], ["Sn", 0.0244, 0.9286, 0.6164], ["O", 0.1122, 0.5589, 0.8537], ["Sn", 0.9524, 0.8302, 0.3465], ["O", 0.7399, 0.2888, 0.0243], ["Sn", 0.562, 0.2613, 0.0759], ["O", 0.0908, 0.7588, 0.5169], ["Sn", 0.847, 0.8428, 0.8589], ["Sn", 0.0511, 0.5953, 0.4806], ["O", 0.585, 0.6665, 0.1458], ["O", 0.1874, 0.9482, 0.5581], ["O", 0.8713, 0.8703, 0.6853], ["O", 0.3146, 0.229, 0.8757], ["Sn", 0.0003, 0.4476, 0.9161], ["Sn", 0.9591, 0.5161, 0.2376], ["O", 0.2659, 0.0828, 0.3738], ["O", 0.7824, 0.9968, 0.9087], ["O", 0.5298, 0.2583, 0.251], ["O", 0.9451, 0.5261, 0.0604], ["O", 0.0983, 0.8998, 0.2889], ["Sn", 0.2397, 0.9208, 0.3798], ["O", 0.9302, 0.4766, 0.4121], ["O", 0.8534, 0.4627, 0.8209], ["O", 0.9096, 0.6402, 0.5932], ["O", 0.9971, 0.8944, 0.9354], ["O", 0.9053, 0.8894, 0.1882], ["O", 0.4918, 0.4336, 0.4696], ["O", 0.6859, 0.1012, 0.7103], ["O", 0.4794, 0.2713, 0.6666], ["O", 0.5036, 0.6377, 0.9121], ["Sn", 0.2585, 0.46, 0.3031], ["Sn", 0.8258, 0.1597, 0.6045], ["Sn", 0.8705, 0.2356, 0.1194], ["O", 0.8152, 0.3385, 0.5829], ["O", 0.4196, 0.4843, 0.2566], ["O", 0.3205, 0.947, 0.9454], ["O", 0.9742, 0.0872, 0.6793], ["O", 0.9302, 0.9395, 0.4768], ["O", 0.2708, 0.7267, 0.9054], ["Ga", 0.4173, 0.916, 0.819], ["Sn", 0.5381, 0.1116, 0.612], ["Sn", 0.6235, 0.0505, 0.8719], ["Sn", 0.6404, 0.1606, 0.3506], ["O", 0.4742, 0.9675, 0.561], ["O", 0.0788, 0.3405, 0.7941], ["O", 0.3399, 0.6349, 0.1053], ["O", 0.5809, 0.2233, 0.896], ["O", 0.4576, 0.3874, 0.0018], ["O", 0.1377, 0.7974, 0.0696], ["O", 0.6415, 0.565, 0.3724], ["O", 0.978, 0.2895, 0.9875], ["O", 0.9185, 0.0768, 0.0741], ["O", 0.6108, 0.43, 0.1528], ["O", 0.9012, 0.1847, 0.4493], ["Sn", 0.777, 0.7506, 0.5936], ["Ga", 0.5036, 0.8988, 0.231], ["Ga", 0.7343, 0.3162, 0.865], ["Sn", 0.3805, 0.1634, 0.287], ["O", 0.1266, 0.0861, 0.8846], ["O", 0.0124, 0.6655, 0.3214], ["O", 0.605, 0.737, 0.5565], ["O", 0.8207, 0.6371, 0.1992], ["O", 0.3098, 0.3089, 0.3625], ["O", 0.8995, 0.3486, 0.2409], ["O", 0.0502, 0.479, 0.614], ["Sn", 0.098, 0.7443, 0.8973], ["Ga", 0.5742, 0.4197, 0.3129], ["O", 0.337, 0.4641, 0.8121], ["O", 0.6971, 0.3249, 0.3744], ["Ga", 0.3924, 0.3182, 0.5221], ["Sn", 0.6507, 0.5785, 0.801], ["Sn", 0.3719, 0.6347, 0.7955], ["Sn", 0.8801, 0.4775, 0.6483], ["O", 0.7608, 0.1308, 0.2233], ["O", 0.9305, 0.6906, 0.9035], ["O", 0.3801, 0.7995, 0.7167], ["O", 0.5688, 0.8777, 0.8703]]}, "run_times": ["r²SCAN and HSE06 on the channel's crystal in our DFT code (8 atoms): 26 s on 16 vCPUs (Intel Xeon).", "melt, quench and vibrations of the glass with PET-MAD, 6 runs (116 atoms): 1,945 to 2,359 s each on 4 vCPUs (AMD EPYC, Intel Xeon).", "r²SCAN relaxation of the glass in our DFT code, 6 runs (116 atoms): 123 to 520 s each on 16 vCPUs (AMD EPYC, Intel Xeon).", "levels of the glass in our DFT code, once with HSE06 and twice with dielectric-dependent PBE0, 6 runs (116 atoms): 634 to 884 s each on 16 vCPUs (Intel Xeon).", "melt and quench of the insulator on the channel with PET-MAD, 10 runs (220 atoms): 538 to 1,325 s each on 16 vCPUs (AMD EPYC, Intel Xeon).", "r²SCAN relaxation of the stack in our DFT code, 10 runs (220 atoms): 168 to 355 s each on 16 vCPUs (AMD EPYC, Intel Xeon)."]}